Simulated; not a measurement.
{"formula": "GeAs4S8", "space_group": "F-43m", "property": "surface energy and band edges", "of": {"face": "(1 0 0)", "termination": "As2S4, with Ge at 1.24 Å beneath it as cut"}, "method": {"name": "r²SCAN on a slab, with HSE06 for the band edges that are marked so", "program": "dft", "known_error": "In our tests on ten faces, ionisation energies were on average 0.4 eV off in HSE06 and 0.8 in r²SCAN, and up to 1.1 and 1.7 too low (MgO), and seven faces' affinities 0.3 and 0.4 eV off on average, and up to 0.9 and 1.2; the surface energy is untested."}, "notes": ["Layers, chains or molecules can stay where the learned potential left them, with forces under the limit, so the outer atoms' moves are unsure.", "The cut breaks only long contacts, 7.2 As–S (2.80 Å) per nm², for the two new faces together.", "The slab is bare and stoichiometric. A learned potential (PET-OMat) chose its cut and starting positions, from which r²SCAN relaxed it, with its middle held. A reconstruction may have been missed."], "caution": "Some of these results are doubtful; see the notes after them.", "values": {"surface_energy_J_per_m2": 0.13, "ionisation_energy_eV": 5.52, "electron_affinity_eV": 4.49, "ionisation_energy_hse06_eV": 5.79, "electron_affinity_hse06_eV": 4.32, "gap_at_face_eV": 1.03, "tensile_surface_stress_averaged_over_directions_N_per_m": 1.0, "outer_atoms_move_out_from_slab_middle_A": {"As": -0.05, "S": 0.01}}, "structure": {"cell": {"a": 10.576}, "sites": [["Ge", "4a", 0, 0, 0], ["As", "16e", 0.3857, 0.3857, 0.3857], ["S", "16e", 0.1213, 0.1213, 0.1213], ["S", "16e", 0.615, 0.615, 0.615]], "relaxed_in": "r²SCAN", "starting_structure": "a calculated one from the Open Quantum Materials Database", "slab": {"atoms": 39, "thickness_A": 15.9, "surface_cell": {"a": 7.48, "b": 7.48, "gamma": 90.0}}}, "ground_state": {"method": "r²SCAN", "program": "dft", "energy_above_hull_meV_per_atom": 93, "magnetic_order": "none"}, "notes_on_the_results": {"notes": ["The face is weakly bound and r²SCAN lacks long-range dispersion forces, so its surface energy may be too low.", "The surface stress isn't converged with thickness: a thinner slab gives 1.2 N/m.", "The remaining notes are on the crystal's structure and ground state.", "In our tests on crystals of molecules, so narrow a gap in r²SCAN was typically 25 to 40% narrower than HSE06's, which may itself be too narrow."]}, "run_times": {"this_property": ["The learned potential PET-OMat, first guess at the structure, which DFT may not use (13 atoms): 9 s on 4 vCPUs (AMD EPYC).", "The learned potential PET-OMat, screening and relaxations of candidate slabs, 3 runs (at most 128 atoms): from 65 s (1 face) to 3.5 min (8 faces) on 16 vCPUs, summing to 5.8 min.", "r²SCAN relaxation in a fixed cell, 5 runs (cell with vacuum): from 11 s (26 atoms, 9 k-points, 7 steps) to 71 s (65 atoms, 6 k-points, 11 steps) on 16 vCPUs, summing to 2.3 min.", "r²SCAN single point, 2 runs (65 atoms, cell with vacuum): 24 s (4 k-points) and 29 s (6 k-points) on 16 vCPUs (Intel Xeon).", "r²SCAN single point, 7 runs: from 8 s (13 atoms, 45 k-points) to 27 s (39 atoms, 6 k-points, cell with vacuum) on 4 vCPUs (AMD EPYC), summing to 92 s.", "r²SCAN single point with band energies, 2 runs (cell with vacuum): 24 s (39 atoms, 9 k-points, bands at 10 k-points) and 76 s (65 atoms, 6 k-points, bands at 14 k-points) on 16 vCPUs (Intel Xeon).", "r²SCAN single point with band energies, 2 runs (13 atoms, bands at 1 k-point): 4 s (3×3×3 k-mesh) and 5 s (4×4×4 k-mesh) on 4 vCPUs (AMD EPYC).", "HSE06 single point (13 atoms, 4×4×4 k-mesh): 15 s on 16 vCPUs (AMD EPYC).", "HSE06 single point (26 atoms, 4 k-points, cell with vacuum): 24 s on 16 vCPUs (Intel Xeon).", "Together these used 3.2 vCPU-hours.", "These runs were for 3 cuts of its faces together."]}}